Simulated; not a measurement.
{"material": "amorphous Sn₄₅Ga₃₈In₁₇ oxide", "family": "amorphous oxide semiconductors", "design": {"base": "Sn", "second": "In", "second_percent": 17, "third": "Ga", "third_percent": 38, "fourth": null, "fourth_percent": 0}, "nominal_atomic_percent": {"Ga": 13.94, "In": 6.24, "O": 63.3, "Sn": 16.51}, "method": "The learned potential PET-MAD-S 1.6 cooled 6 melts of about 99 atoms (starting temperature 3300 to 3900 K) at 72 to 86 K/ps, with its pressure corrected to DFT's, to 45% of their starting temperature, and then to 300 K in a few ps. r²SCAN+rVV10 then relaxed each glass's atoms and volume at 0 K. Springs kept the hot anions from pairing. So fast a quench leaves more disorder than a real glass has, and the composition may really crystallise or unmix. VASP then calculated the cells in r²SCAN+rVV10 at one k-point, without spin. A cell counts as relaxed if no force is over 0.15 eV/Å. A learned potential proposes how the ions follow a strain or a field, and directions in which it slides are pinned. That can leave one cell's modulus a fifth too high. The moduli are Voigt's averages, an upper bound. Neighbours are counted within 1.32 times the cation's usual distance to its three nearest anions, and their means are over the cations. The mean bond length averages each kind of bond's median. The formation energy is from the elements' crystals and molecules, whose runs had their own cutoff and k-meshes, with no correction. The electrons' responses are plain r²SCAN's. ε∞ is from our DFT code, by perturbation theory on a 3×3×3 mesh, with the cells as VASP had relaxed them. The ions' part of κ is VASP's, with Born charges from a finite field at one k-point. The spectrum is VASP's, of independent electrons on a 3×3×3 mesh, with the empty bands raised by HSE06's shift. Tauc's line is fitted where α is 30,000 to 200,000 per cm, and no gap is given where it ends well below the cells' lowest transitions. The index is at 633 nm, from our DFT code's ε∞, with that spectrum's dispersion.", "check_against_measurements": {"summary": "Against measurements on dense films and bulk glasses of oxides and oxynitrides, this method's mean error, and its root-mean-square error in a change, were: density 1% low and 5% (45 cases); Young's modulus 18% low and 21% (29 cases); index 1% high and 3% (34 cases); dielectric constant κ 3% low and 37% (76 cases); Tauc gap 13% low and 23% (31 cases, and 1 with no value). Over amorphous materials of all sorts, they were 1% high and 2% for 50 bond lengths, and 1% high and 13% for 53 coordination numbers. No formation energy or thermal conductivity was compared. Those cases had ε∞ from VASP's finite field at one k-point, so the index and κ with our DFT code's ε∞ haven't been compared with measurements.", "properties": {"density": {"bar": "met", "least_change_taken_as_resolved": "12%"}, "Young's modulus": {"bar": "missed, with an error in a change of 21% (23% among films), against a bar of 11% and 64% for predicting no change", "least_change_taken_as_resolved": "26%"}, "refractive index": {"bar": "missed, with an error in a change of 4.1% among films, against a bar of 3.5% and 19% for predicting no change", "least_change_taken_as_resolved": "7%"}, "dielectric constant κ": {"bar": "missed, with an error in a change of 37% (45% among films), against a bar of 15% and 90% for predicting no change", "least_change_taken_as_resolved": "57%"}, "mean bond length": {"bar": "missed, with an error in a change of 2.7% among films, against a bar of 2% and 22% for predicting no change", "least_change_taken_as_resolved": "4%"}, "mean coordination number": {"bar": "missed, with an error in a change of 13% (15% among films), against a bar of 10% and 69% for predicting no change", "least_change_taken_as_resolved": "17%"}}}, "density_g_per_cm3": {"mean": 6.191, "standard_error": 0.027, "cells": 6}, "youngs_modulus_gpa": {"mean": 127.302, "standard_error": 3.695, "cells": 6}, "refractive_index": {"mean": 2.071, "standard_error": 0.007, "cells": 4}, "static_dielectric_constant": {"mean": 13.289, "standard_error": 0.348, "cells": 4}, "mean_coordination": {"mean": 5.349, "standard_error": 0.039, "cells": 6}, "mean_bond_length_angstrom": {"mean": 2.027, "standard_error": 0.003, "cells": 6}, "formation_energy_ev_per_atom": {"mean": -1.845, "standard_error": 0.002, "cells": 6}, "reuss_lower_bound_on_youngs_modulus_gpa": 113.149, "neighbours": {"Ga": {"O": {"number": 4.699, "median_distance_angstrom": 1.905}}, "In": {"O": {"number": 5.784, "median_distance_angstrom": 2.163}}, "O": {"Ga": {"number": 1.037, "median_distance_angstrom": 1.905}, "In": {"number": 0.569, "median_distance_angstrom": 2.163}, "Sn": {"number": 1.495, "median_distance_angstrom": 2.059}}, "Sn": {"O": {"number": 5.735, "median_distance_angstrom": 2.059}}}, "notes_on_the_results": {"remarks": ["HSE06's highest filled and lowest empty levels at Γ, which may be a defect's, lie 2.50, 2.62, 2.79, 2.27 eV apart in the cells. It puts the six levels on each side of the gap 1.14 eV further apart, on average, than r²SCAN does.", "No Tauc gap is given, since the fitted line ends below the cells' lowest transitions.", "The cells' own indices are 2.083, 2.076, 2.049, 2.076, and those cells' mean density is 6.204 g/cm³."]}, "run_times": ["r²SCAN response to a field in our DFT code, 4 runs (98 to 101 atoms): 26 to 31 s each on one H100."]}